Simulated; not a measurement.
{"formula": "CsCoMnCl6", "space_group": "C2", "property": "Bader charges", "method": {"name": "r²SCAN+U+rVV10 (U = 2.3 eV on Co and 1.7 eV on Mn), with Bader's analysis of the density", "program": "our DFT code", "known_error": "In our tests on over 100 crystals, our DFT code's and VASP's mean charges of an element differed by 0.01 e in the median, and by about 0.3 e at most, in perchlorates, where our DFT code's match a calculation with all the electrons."}, "notes": ["Sites are numbered by element in the order of the structure's list, and are given only where an element's atoms differ by 0.05 e or more.", "A Bader charge is not an oxidation state: in a salt it's usually smaller, and in an alloy it also counts how the atoms share the space.", "Our own script averages the atoms' charges, and gives any maximum of the density on a bond between two like atoms of a non-metal or metalloid to those atoms.", "The remaining notes are on the crystal's structure and ground state.", "In our tests on five chlorides and bromides, the gap in r²SCAN with a U was up to 1.5 eV too narrow.", "r²SCAN+U+rVV10 can choose the wrong magnetic order, or give one to a crystal that really has none."], "caution": "The crystal's structure or ground state is in some doubt; see the notes after the results.", "structure": {"cell": {"a": 6.145, "b": 11.09, "c": 7.783, "beta": 92.09}, "sites": [["Cs", "2a", 0, 0, 0], ["Co", "2b", 0, 0.3426, 0.5], ["Mn", "2b", 0, 0.6662, 0.5], ["Cl", "4c", 0.1354, 0.4976, 0.3214], ["Cl", "4c", 0.308, 0.6807, 0.672], ["Cl", "4c", 0.1843, 0.808, 0.3142]], "relaxed_in": "r²SCAN+U+rVV10 (U = 2.3 eV on Co and 1.7 eV on Mn)", "starting_structure": "a calculated one from the Alexandria database"}, "values": {"mean_charges_e": {"Cs": 0.9, "Co": 1.28, "Mn": 1.62, "Cl": -0.63}, "charges_of_unlike_sites_e": {"Cl1": -0.67, "Cl2": -0.58, "Cl3": -0.65}, "mean_basin_volumes_Å3": {"Cs": 38.6, "Co": 10.5, "Mn": 9.5, "Cl": 30.0}}, "ground_state": {"method": "r²SCAN+U+rVV10", "program": "our DFT code", "energy_above_hull_meV_per_atom": 63, "magnetic_order": "antiferromagnetic", "kind_of_order_is_decided_in_this_method": false}, "notes_on_the_results": {"notes": ["The basins leave out 10% of the cell, where the density is under 0.001 electrons per bohr³.", "The remaining notes are on the crystal's structure and ground state.", "The crystal's relaxation moved far from the starting structure.", "The magnetic order is undecided, since the lowest states are too close to rank with confidence.", "The gap depends on the order: in r²SCAN+U+rVV10 and on the same k-points, another state, with a net moment of 1.0 μB per formula unit, has a gap that is 0.05 eV narrower."]}, "run_times": {"this_property": ["Our DFT code, r²SCAN+U+rVV10 single point with Bader charges (18 atoms, 80 k-points, spin-polarised): 94 s on 16 vCPUs (Intel Xeon)."]}}